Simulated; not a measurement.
{"formula": "Al2GeO5", "space_group": "P-1", "property": "electric field gradients and quadrupole couplings", "method": {"name": "r²SCAN", "program": "dft", "known_error": "In our tests on 74 crystals, 83 quadrupole couplings of various elements lay typically 10% from the measured ones, and within 25% four times in five, though small ones can be far off."}, "notes": ["The gradients are for atoms at rest. Vzz is the tensor's principal value of largest size. A coupling is the size of eQVzz/h, for the isotope's tabulated quadrupole moment Q (Stone, IAEA, INDC(NDS)-0833, 2021). A site's number counts its element's sites in the structure's order.", "The remaining notes are on the crystal's structure and ground state.", "The gap in r²SCAN is typically 20 to 30% too narrow, by our tests."], "caution": "Some of these results are doubtful; see the notes after them.", "values": {"sites": {"Al1": {"Vzz_1e21_V_per_m2": 1.98, "asymmetry": 0.33, "Vzz_axis": "at 83° to its shortest bond (to O)", "isotope": "27Al", "quadrupole_coupling_size_MHz": 7.03, "highest_NQR_line_MHz": 2.07}, "Al2": {"Vzz_1e21_V_per_m2": -1.17, "asymmetry": 0.6, "Vzz_axis": "at 13° to its shortest bond (to O)", "isotope": "27Al", "quadrupole_coupling_size_MHz": 4.16, "highest_NQR_line_MHz": 1.18}, "Al3": {"Vzz_1e21_V_per_m2": -1.5, "asymmetry": 0.39, "Vzz_axis": "towards a neighbouring O", "isotope": "27Al", "quadrupole_coupling_size_MHz": 5.32, "highest_NQR_line_MHz": 1.55}, "Al4": {"Vzz_1e21_V_per_m2": -1.31, "asymmetry": 0.53, "Vzz_axis": "towards a neighbouring O", "isotope": "27Al", "quadrupole_coupling_size_MHz": 4.64, "highest_NQR_line_MHz": 1.33}, "Ge1": {"Vzz_1e21_V_per_m2": 3.11, "asymmetry": 0.6, "isotope": "73Ge", "quadrupole_coupling_size_MHz": 14.7, "highest_NQR_line_MHz": 2.38}, "Ge2": {"Vzz_1e21_V_per_m2": 3.41, "asymmetry": 0.44, "isotope": "73Ge", "quadrupole_coupling_size_MHz": 16.1, "highest_NQR_line_MHz": 2.65}, "O1": {"Vzz_1e21_V_per_m2": 9.86, "asymmetry": 0.78, "isotope": "17O", "quadrupole_coupling_size_MHz": 6.11, "highest_NQR_line_MHz": 1.67}, "O2": {"Vzz_1e21_V_per_m2": 9.96, "asymmetry": 0.78, "isotope": "17O", "quadrupole_coupling_size_MHz": 6.16, "highest_NQR_line_MHz": 1.69}, "O3": {"Vzz_1e21_V_per_m2": 3.22, "asymmetry": 0.85, "isotope": "17O", "quadrupole_coupling_size_MHz": 2.0, "highest_NQR_line_MHz": 0.541}, "O4": {"Vzz_1e21_V_per_m2": 10.2, "asymmetry": 0.64, "isotope": "17O", "quadrupole_coupling_size_MHz": 6.3, "highest_NQR_line_MHz": 1.77}, "O5": {"Vzz_1e21_V_per_m2": 10.0, "asymmetry": 0.77, "isotope": "17O", "quadrupole_coupling_size_MHz": 6.2, "highest_NQR_line_MHz": 1.7}, "O6": {"Vzz_1e21_V_per_m2": 9.96, "asymmetry": 0.77, "isotope": "17O", "quadrupole_coupling_size_MHz": 6.17, "highest_NQR_line_MHz": 1.69}, "O7": {"Vzz_1e21_V_per_m2": 3.77, "asymmetry": 0.87, "isotope": "17O", "quadrupole_coupling_size_MHz": 2.33, "highest_NQR_line_MHz": 0.631}, "O8": {"Vzz_1e21_V_per_m2": 10.4, "asymmetry": 0.57, "isotope": "17O", "quadrupole_coupling_size_MHz": 6.42, "highest_NQR_line_MHz": 1.82}, "O9": {"Vzz_1e21_V_per_m2": 9.92, "asymmetry": 0.71, "isotope": "17O", "quadrupole_coupling_size_MHz": 6.14, "highest_NQR_line_MHz": 1.7}, "O10": {"Vzz_1e21_V_per_m2": 10.2, "asymmetry": 0.67, "isotope": "17O", "quadrupole_coupling_size_MHz": 6.31, "highest_NQR_line_MHz": 1.76}}}, "structure": {"cell": {"a": 5.641, "b": 7.262, "c": 8.03, "alpha": 73.91, "beta": 89.86, "gamma": 78.86}, "sites": [["Al", "2i", 0.0446, 0.3177, 0.2971], ["Al", "2i", 0.1409, 0.9025, 0.3898], ["Al", "2i", 0.3392, 0.1078, 0.0885], ["Al", "2i", 0.4484, 0.7083, 0.6974], ["Ge", "2i", 0.2059, 0.7015, 0.066], ["Ge", "2i", 0.309, 0.2944, 0.6679], ["O", "2i", 0.048, 0.2918, 0.0597], ["O", "2i", 0.0583, 0.2833, 0.5475], ["O", "2i", 0.1367, 0.8826, 0.631], ["O", "2i", 0.1639, 0.8989, 0.159], ["O", "2i", 0.2519, 0.5117, 0.7326], ["O", "2i", 0.258, 0.4882, 0.2438], ["O", "2i", 0.3215, 0.1185, 0.3183], ["O", "2i", 0.3732, 0.1029, 0.8625], ["O", "2i", 0.4425, 0.7256, 0.4607], ["O", "2i", 0.4465, 0.7171, 0.9284]], "relaxed_in": "r²SCAN", "starting_structure": "a guess, made by putting other elements into another crystal's structure, and relaxing or resizing it with learned potentials"}, "ground_state": {"method": "r²SCAN", "program": "dft", "energy_above_hull_meV_per_atom": 0, "magnetic_order": "none"}, "notes_on_the_results": {"notes": ["By Löwdin's projections, Al1's p orbital along the axis of Vzz holds 0.41 electrons, and the two across it 0.42 each on average; Al3's p orbital along the axis of Vzz holds 0.42 electrons, and the two across it 0.41 each on average; Al4's p orbital along the axis of Vzz holds 0.42 electrons, and the two across it 0.40 each on average. These counts move charge from anions to cations, so they compare only between sites with like neighbours, and to about 0.03 electron. In our tests an imbalance of under 0.2 electron followed the gradient poorly.", "Where the asymmetry is near 1, Vzz's sign and axis say little."]}, "run_times": {"this_property": ["r²SCAN single point with electric field gradients (32 atoms, 140 k-points): 13 s on 16 vCPUs (AMD EPYC).", "r²SCAN single point (32 atoms, 140 k-points): 23 s on 16 vCPUs (AMD EPYC).", "Together these used 9.6 vCPU-minutes."]}}